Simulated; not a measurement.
{"step": "CHCHCHCHC* → CCHCHCHC* + H*", "face": "Ir(211)", "about": "Part of a network of reactions for the thermal atomic layer deposition of Ir on itself. The slab was cut from the crystal at rev-vdW-DF2's lattice (a = 3.859 Å), and is 8.5 Å thick, with its lowest 50% of atoms held. It has (111) terraces three atoms wide, between (100) steps. In rev-vdW-DF2's tests of this slab with Cl, CO and an adatom, a finer k-mesh than the energies' moved an energy of adsorption by up to 0.008 eV (0.4%), a wider cell (where the site was the same) by 0.009 eV (0.5%), and more held layers by 0.02 eV (1.2%), where the percentages are of those energies' mean size.", "method": "Plane-wave PAW DFT in our DFT code. rev-vdW-DF2 made the structures and vibrations, from starts that learned potentials proposed, and r²SCAN+rVV10, optB88-vdW and RPBE are single points on those structures. optB88-vdW is close kin to rev-vdW-DF2, so their agreement shows little, and RPBE has no dispersion, so it binds large fragments too weakly. A star marks what is adsorbed. Each fragment is alone in its cell on a clean face, where a film that grows is crowded and rough. Energies are electronic, with no zero-point energy unless they say so. The slab is Ir72, with its lowest 36 atoms held, in a cell of 1.09 nm² by 25 Å, with a dipole correction. Its k-mesh is 2×2 shifted for structures and 3×3 shifted for energies, which are extrapolated from a Gaussian smearing of 0.2 eV. Each energy had a search for lower electronic states. rev-vdW-DF2's also tested for a magnet, and the other methods have spin only where it found one. Wavenumbers are with the slab held still, so by the reduced mass the stretch of a bond to one of its atoms is too low, by up to about half where that atom is much the lighter. Reactants and products are each at their lowest found, and apart, from runs that aren't among those timed here. Atoms count as bonded within 1.22 times the sum of their covalent radii plus 0.1 Å, and hollows of different stacking aren't told apart.", "search": "The learned potential PET-MAD began 18 scans and 40 guesses with the bonds half made, and refined the lowest, which it also tried at 24 other places. Another learned potential climbed from 32 copies of the lowest tops. A second search began from a low pose of CHCHCHCHC* that DFT had relaxed, and DFT also tried pulling that apart. DFT tried 4 of the lowest paths, and a lower one may exist. Moves between sites and conformers are taken to be faster than the step. One calculator jumped between all these structures, which is the likely cause of any warning on its trajectory's energy.", "known_errors": ["Against 15 barriers of small molecules on Ru, Rh, Ir and NiAl, derived from measurements (three are those of functionals that match molecular beams, one of them RPBE), the mean absolute error was 0.41 eV (46% of the mean size) in rev-vdW-DF2, 0.50 (55%) in r²SCAN+rVV10, 0.35 (39%) in optB88-vdW and 0.16 (18%) in RPBE. On average rev-vdW-DF2 put the 7 from the gas 0.56 eV (77%) too low, the 5 splittings on the surface 0.29 eV (31%) too low and the 3 recombinations 0.28 eV (22%) too high. In rev-vdW-DF2, 29 differences between them of over 0.2 eV (0.87 on average) were 58% off, and 86% had the right sign. So rev-vdW-DF2 missed our pass mark (0.2 eV and 25%, with differences under 50% off and 85% right in sign). RPBE met it. Trends between faces are barely tested. No measured case had a halogen, a precursor or a large ligand, or was on Mo or a silicide.", "A random 162 steps were searched again on PET-MAD alone, about three times as hard and from another seed. In rev-vdW-DF2 its top was over 0.1 eV lower (about 14% of a typical barrier) in 24, and that much higher in 11. Only 10 of the lower ones were converged saddles that lead to the products, and those were at most 0.5 eV lower.", "As a test of the program alone, VASP made r²SCAN+rVV10 single points on the same structures for 1099 steps of smaller fragments without spin. Its barriers differed from our DFT code's by a mean 0.004 eV (0.6% of their mean size), and by at most 0.03."], "outcome": "The top is a saddle that was converged on DFT's forces, with a negative curvature along its mode. DFT relaxations from its two sides gave the structures before and after it. Those could stop at 0.05 eV/Å, so either may be a shelf and no true minimum.", "top_above_the_reactants_eV": {"rev-vdW-DF2": 0.38, "r²SCAN+rVV10": 0.32, "optB88-vdW": 0.41, "RPBE": 0.38, "range": "0.09 eV, 24% of their mean size (0.09 eV without RPBE)"}, "reaction_energy_eV": {"rev-vdW-DF2": -0.28, "r²SCAN+rVV10": -0.33, "optB88-vdW": -0.19, "RPBE": -0.08, "range": "0.25 eV, 114% of their mean size (0.14 eV without RPBE)", "signs": "agree"}, "rates": {"about": "By transition-state theory, at kT/h over the highest in free energy of the top and the two sides, with no tunnelling, diffusion or count of equivalent paths. Where two fragments meet, a constant is per site, and is to be multiplied by both coverages. The adsorbate's atoms vibrate harmonically on a rigid slab, with imaginary modes and those under 50 cm⁻¹ raised to that, which understates the entropy of what is loosely bound.", "°C": [200, 300, 400], "forward": {"rev-vdW-DF2_zero_point_change_to_the_top_eV": -0.13, "rev-vdW-DF2_prefactor_over_the_top_at_300_°C_per_s": "3.1e+13", "log10_rate_constant_per_s": {"rev-vdW-DF2": [10.7, 11.3, 11.7], "r²SCAN+rVV10": [11.4, 11.9, 12.2], "optB88-vdW": [10.4, 11.0, 11.4], "RPBE": [10.7, 11.3, 11.7], "range": [1.0, 0.9, 0.8], "range_without_RPBE": [1.0, 0.9, 0.8]}}, "backward": {"rev-vdW-DF2_zero_point_change_to_the_top_eV": 0.01, "rev-vdW-DF2_prefactor_over_the_top_at_300_°C_per_s": "2.6e+13", "log10_rate_constant_per_s": {"rev-vdW-DF2": [6.3, 7.6, 8.5], "r²SCAN+rVV10": [6.4, 7.6, 8.5], "optB88-vdW": [6.9, 8.1, 8.9], "RPBE": [8.4, 9.3, 9.9], "range": [2.1, 1.7, 1.4], "range_without_RPBE": [0.6, 0.5, 0.4]}}}, "in_rev-vdW-DF2": {"apart": {"CHCHCHCHC*": "C to 3 Ir; C to 1 Ir (×3); C to 2 Ir", "CCHCHCHC*": "C to 3 Ir (×2); C to 1 Ir (×2)", "H*": "H to 2 Ir"}, "along_the_path": {"before": {"eV_against_the_top_on_the_structures_mesh": -0.4, "parting_C8–H9_Å": 1.1, "bonded": "C to 3 Ir; C to 1 Ir (×3); C to 2 Ir"}, "top": {"eV_against_the_top_on_the_structures_mesh": 0.0, "parting_C8–H9_Å": 1.38, "bonded": "C to 3 Ir (×2); C to 1 Ir (×2); H to 1 Ir"}, "after": {"eV_against_the_top_on_the_structures_mesh": -0.73, "parting_C8–H9_Å": 3.08, "bonded": "C to 3 Ir (×2); C to 1 Ir (×2); H to 2 Ir"}}, "at_the_top": {"bonds_to_the_slab_Å": {"C1–Ir(s)": [1.98, 1.99, 2.16], "C2–Ir(s)": [2.38], "C6–Ir(s)": [2.41], "C8–Ir(s)": [1.99, 2.02, 2.28], "H9–Ir(s)": [1.74]}, "own_bonds_Å": {"C1–C2": 1.43, "C2–H3": 1.09, "C2–C4": 1.42, "C4–H5": 1.09, "C4–C6": 1.42, "C6–H7": 1.09, "C6–C8": 1.44, "C8–H9": 1.38}, "bader_charge_e": -0.58, "bader_charges_e": {"C1": -0.39, "C2": -0.05, "H3": 0.07, "C4": 0.01, "H5": 0.06, "C6": -0.05, "H7": 0.07, "C8": -0.34, "H9": 0.02}, "work_function_eV": {"clean": 5.53, "with_it": 4.95}, "d_band_centre_of_the_bonded_atoms_when_clean_eV": -2.05, "largest_move_of_a_slab_atom_Å": 0.16, "wavenumbers_cm-1": "540i 104 178 231 258 354 435 497 524 549 628 651 749 840 852 910 987 1114 1183 1194 1327 1409 1418 1776 3058 3063 3084", "structure_Å": "C1 0.00 0.00 1.05; C2 -0.91 -0.90 1.69; H3 -0.53 -1.85 2.08; C4 -2.24 -0.54 2.00; H5 -2.87 -1.31 2.46; C6 -2.84 0.71 1.74; H7 -3.84 0.89 2.14; C8 -2.12 1.82 1.17; H9 -2.51 3.00 1.75; Ir(s) -0.83 -0.99 -0.69; Ir(s) -0.44 1.70 0.11; Ir(s) 1.72 -0.13 0.08; Ir(s) -2.98 0.78 -0.66; Ir(s) -2.66 3.42 0.08"}}, "run_times": ["a search for a fragment's poses with the learned potential PET-MAD (81 atoms): 663 s on 16 vCPUs (AMD EPYC).", "a search for a step's saddles with the learned potential PET-MAD, 2 runs (81 atoms): 903 to 1,177 s each on 16 vCPUs (AMD EPYC, Intel Xeon).", "rev-vdW-DF2 search for a saddle and its ends in our DFT code, with the learned potential PET-MAD choosing the steps, 4 runs (81 atoms): 472 to 2,837 s each on 16 vCPUs (AMD EPYC, Intel Xeon).", "rev-vdW-DF2 relaxation of a slab in our DFT code (72 atoms): 37 s on 16 vCPUs (AMD EPYC).", "rev-vdW-DF2 single point on a slab in our DFT code, with a search for lower electronic states, 3 runs (72 to 81 atoms): 23 to 357 s each on 16 vCPUs (AMD EPYC).", "r²SCAN+rVV10 single point on a slab in our DFT code, with a search for lower electronic states, 2 runs (72 to 81 atoms): 120 to 389 s each on 16 vCPUs (AMD EPYC, Intel Xeon).", "optB88-vdW single point on a slab in our DFT code, with a search for lower electronic states, 2 runs (72 to 81 atoms): 48 to 62 s each on 16 vCPUs (AMD EPYC).", "RPBE single point on a slab in our DFT code, with a search for lower electronic states, 2 runs (72 to 81 atoms): 37 to 104 s each on 16 vCPUs (AMD EPYC, Intel Xeon).", "searches for saddles and their ends with a learned potential, and not DFT (81 atoms): 33 s on one shared H100.", "rev-vdW-DF2 force constants of an adsorbate by finite differences in our DFT code, 2 runs (81 atoms): 415 to 1,756 s each on 16 vCPUs (AMD EPYC, Intel Xeon)."]}